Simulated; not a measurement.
{"series": "added F, on bare Al(100)", "what_changes": "the coverage", "about": "These values are gathered from the members' own records, and the series may have further members that aren't given here. A pair of members is compared in the methods that have both. The methods disagree on it if two put it in opposite orders, each by more than any stated margin, and it's otherwise too close to tell if one is within that margin. Signs are counted likewise. A percentage is null where the mean size is within the margin. Agreement between methods doesn't show that they're right.", "quantities": [{"quantity": "the mean energy of 1/2 F₂(g) → F(surface), in eV", "methods_and_checks": ["r²SCAN+rVV10, on the lowest structures that a search on learned potentials and DFT's relaxations found. A mean or a change counts from the starting surface. RPBE and rev-vdW-DF2 are single points on the r²SCAN+rVV10 structures and lattice, and of those only rev-vdW-DF2 has dispersion. The cell keeps the untreated lattice, so a modified layer can be strained. Energies have no zero-point, thermal or spin–orbit terms, and none is a barrier. Against measurements, r²SCAN+rVV10 overbound atoms on metals by a mean 12% of their bonds (28% for halogens), where RPBE erred by 5%, and its shifts of levels were off by 38%. Both missed our marks."], "members": [{"member": "0.8 per nm², or 1/16 for each (1×1) cell of the unreconstructed face", "note": "The added atoms lie on the surface, and break none of its back bonds.", "r²SCAN+rVV10": -4.39, "RPBE": -3.85, "rev-vdW-DF2": -4.19}, {"member": "3.1 per nm², or 1/4 for each (1×1) cell of the unreconstructed face", "note": "Back bonds broken in the cell: 8. Added atoms that lie beneath a neighbour: 2. Atoms other than H, N, O, S and halogens that lie over 1.2 Å from the starting places that they best match: 1 Al (up to 2.3 Å; 1 lifted by over 1.5 Å, and at most 2.2).", "r²SCAN+rVV10": -4.64, "RPBE": -4.13, "rev-vdW-DF2": -4.45}, {"member": "6.3 per nm², or 1/2 for each (1×1) cell of the unreconstructed face", "note": "Back bonds broken in the cell: 15. Added atoms that lie beneath a neighbour: 0. Atoms other than H, N, O, S and halogens that lie over 1.2 Å from the starting places that they best match: 2 Al (up to 2.0 Å; 2 lifted by over 1.5 Å, and at most 1.9).", "r²SCAN+rVV10": -4.76, "RPBE": -4.18, "rev-vdW-DF2": -4.52}, {"member": "9.4 per nm², or 3/4 for each (1×1) cell of the unreconstructed face", "note": "Back bonds broken in the cell: 21. Added atoms that lie beneath a neighbour: 6. Atoms other than H, N, O, S and halogens that lie over 1.2 Å from the starting places that they best match: 3 Al (up to 2.9 Å; 3 lifted by over 1.5 Å, and at most 2.8).", "r²SCAN+rVV10": -4.78, "RPBE": -4.21, "rev-vdW-DF2": -4.53}, {"member": "12.6 per nm², or 1 for each (1×1) cell of the unreconstructed face", "note": "Back bonds broken in the cell: 32. Added atoms that lie beneath a neighbour: 4. Atoms other than H, N, O, S and halogens that lie over 1.2 Å from the starting places that they best match: 8 Al (up to 1.6 Å; 4 lifted by over 1.5 Å, and at most 1.6). With so many moved, another matching of the atoms could give far fewer broken and new bonds. New bonds among the surface's own atoms: 8 Al–Al.", "r²SCAN+rVV10": -4.89, "RPBE": -4.22, "rev-vdW-DF2": -4.62}, {"member": "18.9 per nm², or 3/2 for each (1×1) cell of the unreconstructed face", "note": "Back bonds broken in the cell: 42. Added atoms that lie beneath a neighbour: 12. Atoms other than H, N, O, S and halogens that lie over 1.2 Å from the starting places that they best match: 8 Al (up to 3.6 Å; 6 lifted by over 1.5 Å, and at most 2.8). With so many moved, another matching of the atoms could give far fewer broken and new bonds. New bonds among the surface's own atoms: 6 Al–Al.", "r²SCAN+rVV10": -4.91, "RPBE": -4.27, "rev-vdW-DF2": -4.63}, {"member": "25.1 per nm², or 2 for each (1×1) cell of the unreconstructed face", "note": "Back bonds broken in the cell: 60. Added atoms that lie beneath a neighbour: 8. Atoms other than H, N, O, S and halogens that lie over 1.2 Å from the starting places that they best match: 12 Al (up to 3.8 Å; 12 lifted by over 1.5 Å, and at most 2.4). With so many moved, another matching of the atoms could give far fewer broken and new bonds. New bonds among the surface's own atoms: 4 Al–Al.", "r²SCAN+rVV10": -5.01, "RPBE": -4.37, "rev-vdW-DF2": -4.73}], "agreement": {"margin": 0.03, "all methods": {"on_each_member's_sign": {"agree": 7, "disagree": 0}, "on_each_pair's_order": {"agree": 18, "disagree": 0, "too_close_to_tell": 3}}, "RPBE against r²SCAN+rVV10": {"on_each_member's_sign": {"agree": 7, "disagree": 0}, "on_each_pair's_order": {"agree": 18, "disagree": 0, "too_close_to_tell": 3}, "mean_difference": 0.593, "mean_absolute_difference_as_percent_of_the_mean_size": 12.4, "mean_absolute_difference_in_changes_between_members_as_percent_of_their_mean_size": 29.6}, "rev-vdW-DF2 against r²SCAN+rVV10": {"on_each_member's_sign": {"agree": 7, "disagree": 0}, "on_each_pair's_order": {"agree": 19, "disagree": 0, "too_close_to_tell": 2}, "mean_difference": 0.244, "mean_absolute_difference_as_percent_of_the_mean_size": 5.1, "mean_absolute_difference_in_changes_between_members_as_percent_of_their_mean_size": 18.2}}}, {"quantity": "the change of the work function, in eV", "methods_and_checks": [{"for": ["0.8 per nm², or 1/16 for each (1×1) cell of the unreconstructed face"], "about": "r²SCAN+rVV10, on the lowest structures that a search on learned potentials and DFT's relaxations found. A mean or a change counts from the starting surface. RPBE and rev-vdW-DF2 are single points on the r²SCAN+rVV10 structures and lattice, and of those only rev-vdW-DF2 has dispersion. The cell keeps the untreated lattice, so a modified layer can be strained. Energies have no zero-point, thermal or spin–orbit terms, and none is a barrier. Against measurements, r²SCAN+rVV10 overbound atoms on metals by a mean 12% of their bonds (28% for halogens), where RPBE erred by 5%, and its shifts of levels were off by 38%. Both missed our marks."}, {"for": ["3.1 per nm², or 1/4 for each (1×1) cell of the unreconstructed face", "6.3 per nm², or 1/2 for each (1×1) cell of the unreconstructed face", "9.4 per nm², or 3/4 for each (1×1) cell of the unreconstructed face", "12.6 per nm², or 1 for each (1×1) cell of the unreconstructed face", "18.9 per nm², or 3/2 for each (1×1) cell of the unreconstructed face", "25.1 per nm², or 2 for each (1×1) cell of the unreconstructed face"], "about": "r²SCAN+rVV10, on the lowest structures that a search on learned potentials and DFT's relaxations found. A mean or a change counts from the starting surface. RPBE and rev-vdW-DF2 are single points on the r²SCAN+rVV10 structures and lattice, and of those only rev-vdW-DF2 has dispersion. The cell keeps the untreated lattice, so a modified layer can be strained. Energies have no zero-point, thermal or spin–orbit terms, and none is a barrier. Against measurements, r²SCAN+rVV10 overbound atoms on metals by a mean 12% of their bonds (28% for halogens), where RPBE erred by 5%, and its shifts of levels were off by 38%. Both missed our marks. A rebuilt layer's shift of levels depends on the structure that its search ended in, which all the methods share. In 76 such layers a second search moved it by a mean 22% (0.24 eV) in r²SCAN+rVV10, and by up to 2 eV, with a change of sign. It moved 78 plain overlayers' shifts by a mean 4%, and seven of those by 0.05 to 0.5 eV."}], "members": [{"member": "0.8 per nm², or 1/16 for each (1×1) cell of the unreconstructed face", "r²SCAN+rVV10": 0.0, "RPBE": 0.0, "rev-vdW-DF2": 0.01}, {"member": "3.1 per nm², or 1/4 for each (1×1) cell of the unreconstructed face", "r²SCAN+rVV10": 0.16, "RPBE": 0.18, "rev-vdW-DF2": 0.2}, {"member": "6.3 per nm², or 1/2 for each (1×1) cell of the unreconstructed face", "r²SCAN+rVV10": 0.86, "RPBE": 0.87, "rev-vdW-DF2": 0.9}, {"member": "9.4 per nm², or 3/4 for each (1×1) cell of the unreconstructed face", "r²SCAN+rVV10": 1.19, "RPBE": 1.19, "rev-vdW-DF2": 1.23}, {"member": "12.6 per nm², or 1 for each (1×1) cell of the unreconstructed face", "r²SCAN+rVV10": -0.31, "RPBE": -0.26, "rev-vdW-DF2": -0.2}, {"member": "18.9 per nm², or 3/2 for each (1×1) cell of the unreconstructed face", "r²SCAN+rVV10": 0.33, "RPBE": 0.37, "rev-vdW-DF2": 0.44}, {"member": "25.1 per nm², or 2 for each (1×1) cell of the unreconstructed face", "r²SCAN+rVV10": 0.18, "RPBE": 0.19, "rev-vdW-DF2": 0.25}], "agreement": {"margin": 0.03, "all methods": {"on_each_member's_sign": {"agree": 6, "disagree": 0, "too_close_to_tell": 1}, "on_each_pair's_order": {"agree": 20, "disagree": 0, "too_close_to_tell": 1}}, "RPBE against r²SCAN+rVV10": {"on_each_member's_sign": {"agree": 6, "disagree": 0, "too_close_to_tell": 1}, "on_each_pair's_order": {"agree": 20, "disagree": 0, "too_close_to_tell": 1}, "mean_difference": 0.0186, "mean_absolute_difference_as_percent_of_the_mean_size": 4.3, "mean_absolute_difference_in_changes_between_members_as_percent_of_their_mean_size": 3.8}, "rev-vdW-DF2 against r²SCAN+rVV10": {"on_each_member's_sign": {"agree": 6, "disagree": 0, "too_close_to_tell": 1}, "on_each_pair's_order": {"agree": 20, "disagree": 0, "too_close_to_tell": 1}, "mean_difference": 0.06, "mean_absolute_difference_as_percent_of_the_mean_size": 13.9, "mean_absolute_difference_in_changes_between_members_as_percent_of_their_mean_size": 7.4}}}, {"quantity": "the energy to take off Al(g), in eV", "methods_and_checks": ["r²SCAN+rVV10. Each value is one local removal from the lowest structure that a search found, with ligands from within 5 Å. What stays behind was only relaxed, so a value is an upper bound, and can jump by several eV between members with the atom that was within reach and how well its hole heals. All the methods share those structures, so their agreement doesn't make such a jump a trend in etching. None has been checked against a measurement. RPBE and rev-vdW-DF2 are single points on the r²SCAN+rVV10 structures and lattice, and of those only rev-vdW-DF2 has dispersion. The cell keeps the untreated lattice, so a modified layer can be strained. Energies have no zero-point, thermal or spin–orbit terms, and none is a barrier."], "members": [{"member": "0.8 per nm², or 1/16 for each (1×1) cell of the unreconstructed face", "note": "Bonds cut: 8 Al–Al and 1 Al–F.", "r²SCAN+rVV10": 4.14, "RPBE": 3.39, "rev-vdW-DF2": 3.66}, {"member": "12.6 per nm², or 1 for each (1×1) cell of the unreconstructed face", "note": "Bonds cut: 8 Al–Al and 1 Al–F.", "r²SCAN+rVV10": 4.29, "RPBE": 3.53, "rev-vdW-DF2": 3.8}, {"member": "25.1 per nm², or 2 for each (1×1) cell of the unreconstructed face", "note": "Bonds cut: 8 Al–Al.", "r²SCAN+rVV10": 4.54, "RPBE": 3.8, "rev-vdW-DF2": 3.99}], "agreement": {"margin": 0.03, "all methods": {"on_each_member's_sign": {"agree": 3, "disagree": 0}, "on_each_pair's_order": {"agree": 3, "disagree": 0}}, "RPBE against r²SCAN+rVV10": {"on_each_member's_sign": {"agree": 3, "disagree": 0}, "on_each_pair's_order": {"agree": 3, "disagree": 0}, "mean_difference": -0.75, "mean_absolute_difference_as_percent_of_the_mean_size": 17.3, "mean_absolute_difference_in_changes_between_members_as_percent_of_their_mean_size": 5.0}, "rev-vdW-DF2 against r²SCAN+rVV10": {"on_each_member's_sign": {"agree": 3, "disagree": 0}, "on_each_pair's_order": {"agree": 3, "disagree": 0}, "mean_difference": -0.507, "mean_absolute_difference_as_percent_of_the_mean_size": 11.7, "mean_absolute_difference_in_changes_between_members_as_percent_of_their_mean_size": 17.5}}}, {"quantity": "the energy to take off AlF(g), in eV", "methods_and_checks": ["r²SCAN+rVV10. Each value is one local removal from the lowest structure that a search found, with ligands from within 5 Å. What stays behind was only relaxed, so a value is an upper bound, and can jump by several eV between members with the atom that was within reach and how well its hole heals. All the methods share those structures, so their agreement doesn't make such a jump a trend in etching. None has been checked against a measurement. RPBE and rev-vdW-DF2 are single points on the r²SCAN+rVV10 structures and lattice, and of those only rev-vdW-DF2 has dispersion. The cell keeps the untreated lattice, so a modified layer can be strained. Energies have no zero-point, thermal or spin–orbit terms, and none is a barrier."], "members": [{"member": "0.8 per nm², or 1/16 for each (1×1) cell of the unreconstructed face", "note": "Bonds cut: 8 Al–Al and 2 Al–F. It had none of its 1 ligand, and took 1 from other atoms.", "r²SCAN+rVV10": 2.45, "RPBE": 1.59, "rev-vdW-DF2": 1.87}, {"member": "3.1 per nm², or 1/4 for each (1×1) cell of the unreconstructed face", "note": "Bonds cut: 8 Al–Al and 2 Al–F. It had none of its 1 ligand, and took 1 from other atoms.", "r²SCAN+rVV10": 2.66, "RPBE": 1.73, "rev-vdW-DF2": 2.03}, {"member": "6.3 per nm², or 1/2 for each (1×1) cell of the unreconstructed face", "note": "Bonds cut: 7 Al–Al and 2 Al–F. It had none of its 1 ligand, and took 1 from other atoms.", "r²SCAN+rVV10": 3.14, "RPBE": 2.02, "rev-vdW-DF2": 2.42}, {"member": "9.4 per nm², or 3/4 for each (1×1) cell of the unreconstructed face", "note": "Bonds cut: 8 Al–Al and 2 Al–F. It had none of its 1 ligand, and took 1 from other atoms.", "r²SCAN+rVV10": 2.88, "RPBE": 1.98, "rev-vdW-DF2": 2.24}, {"member": "12.6 per nm², or 1 for each (1×1) cell of the unreconstructed face", "note": "Bonds cut: 8 Al–Al and 1 Al–F. It had 1 of its 1 ligand already.", "r²SCAN+rVV10": 3.46, "RPBE": 2.0, "rev-vdW-DF2": 2.66}, {"member": "18.9 per nm², or 3/2 for each (1×1) cell of the unreconstructed face", "note": "Bonds cut: 7 Al–Al and 1 Al–F. It had 1 of its 1 ligand already.", "r²SCAN+rVV10": 2.38, "RPBE": 1.32, "rev-vdW-DF2": 1.72}, {"member": "25.1 per nm², or 2 for each (1×1) cell of the unreconstructed face", "note": "Bonds cut: 8 Al–Al and 2 Al–F. It had none of its 1 ligand, and took 1 from other atoms.", "r²SCAN+rVV10": 4.66, "RPBE": 3.35, "rev-vdW-DF2": 3.82}], "agreement": {"margin": 0.03, "all methods": {"on_each_member's_sign": {"agree": 7, "disagree": 0}, "on_each_pair's_order": {"agree": 19, "disagree": 0, "too_close_to_tell": 2}}, "RPBE against r²SCAN+rVV10": {"on_each_member's_sign": {"agree": 7, "disagree": 0}, "on_each_pair's_order": {"agree": 19, "disagree": 0, "too_close_to_tell": 2}, "mean_difference": -1.09, "mean_absolute_difference_as_percent_of_the_mean_size": 35.3, "mean_absolute_difference_in_changes_between_members_as_percent_of_their_mean_size": 30.1}, "rev-vdW-DF2 against r²SCAN+rVV10": {"on_each_member's_sign": {"agree": 7, "disagree": 0}, "on_each_pair's_order": {"agree": 21, "disagree": 0}, "mean_difference": -0.696, "mean_absolute_difference_as_percent_of_the_mean_size": 22.5, "mean_absolute_difference_in_changes_between_members_as_percent_of_their_mean_size": 12.8}}}, {"quantity": "the energy to take off AlF₃(g), in eV", "methods_and_checks": ["r²SCAN+rVV10. Each value is one local removal from the lowest structure that a search found, with ligands from within 5 Å. What stays behind was only relaxed, so a value is an upper bound, and can jump by several eV between members with the atom that was within reach and how well its hole heals. All the methods share those structures, so their agreement doesn't make such a jump a trend in etching. None has been checked against a measurement. RPBE and rev-vdW-DF2 are single points on the r²SCAN+rVV10 structures and lattice, and of those only rev-vdW-DF2 has dispersion. The cell keeps the untreated lattice, so a modified layer can be strained. Energies have no zero-point, thermal or spin–orbit terms, and none is a barrier."], "members": [{"member": "3.1 per nm², or 1/4 for each (1×1) cell of the unreconstructed face", "note": "Bonds cut: 3 Al–F. It had 3 of its 3 ligands already.", "r²SCAN+rVV10": 2.37, "RPBE": 1.31, "rev-vdW-DF2": 2.04}, {"member": "6.3 per nm², or 1/2 for each (1×1) cell of the unreconstructed face", "note": "Bonds cut: 8 Al–Al and 5 Al–F. It had none of its 3 ligands, and took 3 from other atoms.", "r²SCAN+rVV10": 2.36, "RPBE": 1.19, "rev-vdW-DF2": 1.94}, {"member": "9.4 per nm², or 3/4 for each (1×1) cell of the unreconstructed face", "note": "Bonds cut: 1 Al–Al and 4 Al–F. It had 3 of its 3 ligands already.", "r²SCAN+rVV10": 2.52, "RPBE": 1.33, "rev-vdW-DF2": 1.99}, {"member": "12.6 per nm², or 1 for each (1×1) cell of the unreconstructed face", "note": "Bonds cut: 6 Al–F and 2 Al–Al. It had 3 of its 3 ligands already.", "r²SCAN+rVV10": 4.17, "RPBE": 2.03, "rev-vdW-DF2": 3.48}, {"member": "18.9 per nm², or 3/2 for each (1×1) cell of the unreconstructed face", "note": "Bonds cut: 7 Al–Al and 5 Al–F. It had 1 of its 3 ligands, and took 2 from other atoms.", "r²SCAN+rVV10": 2.74, "RPBE": 1.32, "rev-vdW-DF2": 2.14}, {"member": "25.1 per nm², or 2 for each (1×1) cell of the unreconstructed face", "note": "Bonds cut: 4 Al–Al and 4 Al–F. It had 3 of its 3 ligands already.", "r²SCAN+rVV10": 5.41, "RPBE": 3.3, "rev-vdW-DF2": 4.55}], "agreement": {"margin": 0.03, "all methods": {"on_each_member's_sign": {"agree": 6, "disagree": 0}, "on_each_pair's_order": {"agree": 11, "disagree": 1, "too_close_to_tell": 3}}, "RPBE against r²SCAN+rVV10": {"on_each_member's_sign": {"agree": 6, "disagree": 0}, "on_each_pair's_order": {"agree": 11, "disagree": 0, "too_close_to_tell": 4}, "mean_difference": -1.51, "mean_absolute_difference_as_percent_of_the_mean_size": 46.4, "mean_absolute_difference_in_changes_between_members_as_percent_of_their_mean_size": 40.5}, "rev-vdW-DF2 against r²SCAN+rVV10": {"on_each_member's_sign": {"agree": 6, "disagree": 0}, "on_each_pair's_order": {"agree": 13, "disagree": 1, "too_close_to_tell": 1}, "mean_difference": -0.572, "mean_absolute_difference_as_percent_of_the_mean_size": 17.5, "mean_absolute_difference_in_changes_between_members_as_percent_of_their_mean_size": 16.9}}}]}